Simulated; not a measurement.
{"formula": "Si", "space_group": "Fd-3m", "property": "a dopant's or impurity's charge states, levels and formation energy", "of": {"defect": "Ta on Si's site"}, "series": ["Guests on Si's site in Si (Fd-3m)", "Ta on Si's site in different crystals"], "results": {"r²SCAN": {"method": {"name": "r²SCAN supercell at one k-point, searched from several starting structures in PBEsol, corrected for its size, and set against HSE06's band edges, with the energies of the states that are stable or nearly so from a larger supercell of 128 atoms at four k-points", "program": "VASP 6.6.1 for the supercells and the alignment of the band edges, and our DFT code for the host's permittivities, gap in HSE06 and competing phases, with our own scripts for the search, the relaxations and the size correction", "known_error": "As it's run here, against 33 measured levels of 4d and 5d metals on a site (21 in Si or Ge), this method was 0.18 eV off on average, or 14% of the gap (35% at worst), and mostly too high, where guessing mid-gap is 26% off. Any that it didn't find in the gap (5) count as at its edge. That passed our mark. The tests of the method as it's run here weren't blind: the calculation, and our rules for which values count, were refined after results on those cases had been seen, though nothing was fitted to them. Formation energies were checked only for 8 interstitial 3d metals in Si, and were 0.43 eV (16%) from measured ones on average, and mostly too low.", "formation_energies": "They are VASP's, all shifted by under 0.01 eV, which is our DFT code's difference from it on single points at a charge of 0, each with its own elements. That is because VASP's PAW files here are lighter."}, "values": {"host_band_gap_in_HSE06_eV": 1.14, "stable_charges": [1, 0, -1], "transition_levels": [{"charges": "+1/0", "above_valence_band_eV": 0.35, "below_conduction_band_eV": 0.79}, {"charges": "0/-1", "above_valence_band_eV": 0.85, "below_conduction_band_eV": 0.29}], "formation_energy_with_fermi_level_at_valence_band_top_eV": {"+1": 4.5, "0": 4.86, "-1": 5.7}, "formation_energy_with_fermi_level_in_mid_gap_eV": 4.86, "growth_for_these_energies": {"favours_the_defect": "most", "chemical_potentials_from_elements_at_0_K_eV": {"Ta": -1.38, "Si": 0.0}, "in_equilibrium_with": ["solid TaSi₂ from the Materials Project"]}, "unpaired_electrons": {"+1": 0, "0": 1, "-1": 2}}, "bader_charges": {"method": "Bader's partition of r²SCAN's density in our DFT code, on VASP's structures and spins, in units of e. They are usually much smaller than formal charges.", "doubt": "For this defect, or for many in silicon, our DFT code warned of the partition, or left some electrons in basins without a nucleus. So all these charges may be far off.", "by_the_cell's_charge": {"+1": {"guest": 0.9, "atom_that_it_replaces": 0.0, "nearest_neighbours": [{"element": "Si", "count": 4, "mean_charge": -0.22, "in_the_perfect_crystal": 0.0}]}, "0": {"guest": 0.92, "atom_that_it_replaces": 0.0, "nearest_neighbours": [{"element": "Si", "count": 4, "mean_charge": -0.19, "in_the_perfect_crystal": 0.0}]}, "−1": {"guest": 0.85, "atom_that_it_replaces": 0.0, "nearest_neighbours": [{"element": "Si", "count": 4, "mean_charge": -0.07, "in_the_perfect_crystal": 0.0}]}}}, "second_code": {"method": "Our DFT code repeated the stable states in r²SCAN as single points on VASP's structures and spins, with its own PAW files and its own energies of the elements. It then searched each for a lower electronic state, with the spin free and the atoms held. The structures, the band edges, any change in a larger supercell and any hydrogen-like estimate are taken from the first calculation, so those aren't checked.", "levels_above_valence_band": {"(+1/0)": {"VASP_eV": 0.35, "dft_eV": 0.36, "difference_as_percent_of_the_gap": 0.9}, "(0/−1)": {"VASP_eV": 0.85, "dft_eV": 0.83, "difference_as_percent_of_the_gap": -1.1}}, "formation_energy_from_the_elements_in_mid_gap": {"VASP_eV": 3.48, "dft_eV": 3.47, "difference_as_percent": -0.1}, "search_by_charge": {"+1": "It found no state more than 0.05 eV lower.", "0": "It found no state more than 0.05 eV lower.", "−1": "It found no state more than 0.05 eV lower."}}, "g0w0": {"method": "Our DFT code ran G₀W₀ from r²SCAN, without spin–orbit coupling, on the host's own cell, with a k-mesh of 5×5×5, and on the defect's closed shells, with the supercell's 54 sites and one k-point. A closed shell's quasiparticle gives the level with the atoms held, and our own code corrects that for the cell's size, taking its charge as a point. VASP's energy of the relaxation that follows is added where an electron leaves, and subtracted where one arrives. A level that takes several electrons at once is the mean of its steps. These levels weren't converged in the cell's size or checked against measurements, and a d or f level can depend strongly on the functional from which G₀W₀ starts.", "host's_gap_eV": 1.29, "levels": {"(+1/0)": {"r²SCAN's_level_as_percent_of_HSE06's_gap": 31, "G₀W₀'s_level_above_its_valence_band_eV": 0.41, "as_percent_of_its_gap": 32, "steps": [{"from_charge": 1, "to_charge": 0, "G₀W₀'s_level_with_the_atoms_held_eV": 0.98, "r²SCAN's_relaxation_energy_eV": 0.39, "change_in_a_larger_supercell_eV": -0.19}]}}}}, "HSE06": {"method": {"name": "HSE06 supercell at one k-point, with the atoms relaxed from where r²SCAN left them after a search in PBEsol, and corrected for its size, with r²SCAN's changes of energy in a larger supercell of 128 atoms at four k-points", "program": "Our DFT code, after the semilocal runs in VASP 6.6.1, with our own scripts for the search, the relaxations and the size correction", "known_error": "As it's run here, against 33 measured levels of 4d and 5d metals on a site (21 in Si or Ge), this method was 0.12 eV off on average, or 10% of the gap (32% at worst), and mostly too high, where guessing mid-gap is 26% off. Any that it didn't find in the gap (6) count as at its edge. That passed our mark. The tests of the method as it's run here weren't blind: the calculation, and our rules for which values count, were refined after results on those cases had been seen, though nothing was fitted to them."}, "values": {"host_band_gap_eV": 1.14, "stable_charges": [1, 0, -1], "transition_levels": [{"charges": "+1/0", "above_valence_band_eV": 0.3, "below_conduction_band_eV": 0.84}, {"charges": "0/-1", "above_valence_band_eV": 0.83, "below_conduction_band_eV": 0.32}], "capture_of_a_carrier": {"check_of_the_relaxation_energy": {"method": "r²SCAN in VASP, on its own structures, corrected for each cell's size", "in_the_first_supercell_at_one_k_point_eV": 0.08, "note": "With those four the defect's level is a partly filled band, which can hide a real Jahn–Teller distortion, so that cell's value may itself be too low."}, "charge_before": -1, "captures": "hole", "zero_phonon_line_eV": 0.83, "relaxation_energy_eV": 0.09, "mean_phonon_energy_meV": 37, "huang_rhys_factor": 2.3, "classical_barrier_to_nonradiative_capture_eV": 1.59, "emission_peak_if_radiative_eV": 0.74, "emission_width_at_300_K_eV": 0.17}}}, "DD-RSH-CAM": {"method": {"name": "DD-RSH-CAM supercell at one k-point, with the atoms relaxed from where r²SCAN left them after a search in PBEsol, and corrected for its size, with r²SCAN's changes of energy in a larger supercell of 128 atoms at four k-points", "program": "Our DFT code, after the semilocal runs in VASP 6.6.1, with our own scripts for the search, the relaxations and the size correction", "known_error": "As it's run here, against 31 measured levels of 4d and 5d metals on a site (21 in Si or Ge), this method was 0.17 eV off on average, or 13% of the gap (32% at worst), and mostly too high, where guessing mid-gap is 25% off. Any that it didn't find in the gap (6) count as at its edge. That passed our mark. It gave no value for 2 more. The tests of the method as it's run here weren't blind: the calculation, and our rules for which values count, were refined after results on those cases had been seen, though nothing was fitted to them."}, "values": {"host_band_gap_eV": 1.09, "stable_charges": [1, 0, -1], "transition_levels": [{"charges": "+1/0", "above_valence_band_eV": 0.35, "below_conduction_band_eV": 0.74}, {"charges": "0/-1", "above_valence_band_eV": 0.78, "below_conduction_band_eV": 0.3}], "capture_of_a_carrier": {"charge_before": 1, "captures": "electron", "zero_phonon_line_eV": 0.74, "relaxation_energy_eV": 0.28, "mean_phonon_energy_meV": 18, "huang_rhys_factor": null, "classical_barrier_to_nonradiative_capture_eV": 0.2, "emission_peak_if_radiative_eV": 0.47, "emission_width_at_300_K_eV": 0.29}}}}, "formation_energy_from_the_elements_in_mid_gap": {"about": "The guest comes from its element at 0 K, and any atom that it replaces returns to its own, so no compound limits their chemical potentials. The Fermi level is in the middle of HSE06's gap, and each method has its own lowest charge there. The elements have r²SCAN's structures and magnetic orders in each method, but for weak moments and moves worth under 0.05 eV, and any change that r²SCAN found in a larger supercell is added in each. Unless it's noted otherwise, the r²SCAN and rev-vdW-DF2 values are VASP's, shifted by our DFT code's difference from it on single points in r²SCAN. The HSE06 value comes from the same code and supercells as its levels, with no dispersion forces. The rev-vdW-DF2 value comes from single points in VASP on r²SCAN's structures and spins, at each charge within 0.5 eV of the lowest in r²SCAN. HSE06's and rev-vdW-DF2's formation energies haven't been checked against measurements. HSE06's value rests on elemental Ta, and a hybrid is poorly suited to a metal with partly filled d bands.", "r²SCAN": {"program": "VASP, shifted towards our DFT code", "charge": 0, "energy_eV": 3.47}, "HSE06": {"program": "our DFT code", "charge": 0, "energy_eV": 3.6, "by_charge_with_fermi_level_at_valence_band_top_eV": {"+1": 3.3, "0": 3.6, "−1": 4.42}}, "rev-vdW-DF2": {"program": "VASP, shifted towards our DFT code", "charge": 0, "energy_eV": 3.64}, "agreement": {"on_the_sign": "they agree", "spread_eV": 0.17, "spread_as_percent_of_the_mean_size": 5}}, "explaining_quantities": {"about": "These are for the first supercell, and the charges that came out stable, except those whose energy is only an estimate. Each functional relaxes from the last one's structure, and stops once it's predicted to gain under 8 meV more (16 in r²SCAN, after its first step), so distances may be a few hundredths of an Å off its own minimum, or still the last one's. One k-point can split bonds that should be equal, by as much as 6% for a soft centre in a narrow gap, and so a splitting of that size doesn't show a real distortion. A guest's move off its site may be false too. Orbitals are Kohn–Sham ones at the supercell's one k-point, which misses the band edges, and count from that functional's own valence-band top with no correction for the cell's charge, so they aren't transition levels. The nearest atoms needn't all be bonded.", "host_band_edges_on_r²SCAN's_structure_with_the_mean_potentials_aligned": {"r²SCAN": {"valence_band_top_eV": 0.0, "conduction_band_bottom_eV": 0.79}, "HSE06": {"valence_band_top_eV": -0.26, "conduction_band_bottom_eV": 0.88}}, "host_static_permittivity_in_r²SCAN_principal_values": [11.7, 11.7, 11.7], "r²SCAN": {"moments_and_shares": "within VASP's atomic spheres", "nearest_atoms_of_the_replaced_atom_Å": {"Si": [2.35, 2.35, 2.36, 2.36]}, "by_charge": {"+1": {"nearest_atoms_Å": {"Si": [2.45, 2.45, 2.46, 2.76]}, "guest_off_its_site_Å": 0.83, "largest_move_of_a_host_atom_Å": 0.44, "the_cell's_moment_μB": 0, "highest_filled_orbital": {"eV": -0.23, "percent_on_the_guest": 12}, "lowest_empty_orbital": {"eV": 0.83, "percent_on_the_guest": 64}}, "0": {"nearest_atoms_Å": {"Si": [2.47, 2.47, 2.5, 2.52]}, "largest_move_of_a_host_atom_Å": 0.21, "the_cell's_moment_μB": 1, "moment_on_the_guest_μB": 0.55, "highest_filled_orbital": {"eV": 0.18, "percent_on_the_guest": 77}, "lowest_empty_orbital": {"eV": 0.7, "percent_on_the_guest": 75}}, "-1": {"no_atom_moved_in_this_functional": true, "nearest_atoms_Å": {"Si": [2.45, 2.45, 2.48, 2.48]}, "guest_off_its_site_Å": 0.08, "largest_move_of_a_host_atom_Å": 0.15, "the_cell's_moment_μB": 2, "moment_on_the_guest_μB": 0.96, "highest_filled_orbital": {"eV": 0.5, "percent_on_the_guest": 74}, "lowest_empty_orbital": {"eV": 1.21, "percent_on_the_guest": 14}}}}, "HSE06": {"moments_and_shares": "Hirshfeld's and Voronoi's, in our DFT code", "nearest_atoms_of_the_replaced_atom_Å": {"Si": [2.35, 2.35, 2.36, 2.36]}, "by_charge": {"+1": {"nearest_atoms_Å": {"Si": [2.46, 2.46, 2.47, 2.74]}, "guest_off_its_site_Å": 0.82, "largest_move_of_a_host_atom_Å": 0.44, "the_cell's_moment_μB": 0, "highest_filled_orbital": {"eV": -0.3, "percent_on_the_guest": 6}, "lowest_empty_orbital": {"eV": 1.23, "percent_on_the_guest": 32}}, "0": {"nearest_atoms_Å": {"Si": [2.48, 2.48, 2.52, 2.53]}, "largest_move_of_a_host_atom_Å": 0.22, "the_cell's_moment_μB": 1, "moment_on_the_guest_μB": 0.71, "highest_filled_orbital": {"eV": 0.07, "percent_on_the_guest": 52}, "lowest_empty_orbital": {"eV": 1.23, "percent_on_the_guest": 42}}, "-1": {"nearest_atoms_Å": {"Si": [2.46, 2.46, 2.49, 2.5]}, "guest_off_its_site_Å": 0.07, "largest_move_of_a_host_atom_Å": 0.15, "the_cell's_moment_μB": 2, "moment_on_the_guest_μB": 1.25, "highest_filled_orbital": {"eV": 0.46, "percent_on_the_guest": 49}, "lowest_empty_orbital": {"eV": 1.59, "percent_on_the_guest": 4}}}}, "DD-RSH-CAM": {"moments_and_shares": "Hirshfeld's and Voronoi's, in our DFT code", "nearest_atoms_of_the_replaced_atom_Å": {"Si": [2.35, 2.35, 2.36, 2.36]}, "by_charge": {"+1": {"nearest_atoms_Å": {"Si": [2.46, 2.46, 2.47, 2.74]}, "guest_off_its_site_Å": 0.83, "largest_move_of_a_host_atom_Å": 0.45, "the_cell's_moment_μB": 0, "highest_filled_orbital": {"eV": -0.28, "percent_on_the_guest": 6}, "lowest_empty_orbital": {"eV": 1.19, "percent_on_the_guest": 31}}, "0": {"nearest_atoms_Å": {"Si": [2.47, 2.48, 2.52, 2.53]}, "largest_move_of_a_host_atom_Å": 0.23, "the_cell's_moment_μB": 1, "moment_on_the_guest_μB": 0.71, "highest_filled_orbital": {"eV": 0.07, "percent_on_the_guest": 52}, "lowest_empty_orbital": {"eV": 1.18, "percent_on_the_guest": 42}}, "-1": {"nearest_atoms_Å": {"Si": [2.46, 2.46, 2.49, 2.5]}, "guest_off_its_site_Å": 0.08, "largest_move_of_a_host_atom_Å": 0.16, "the_cell's_moment_μB": 2, "moment_on_the_guest_μB": 1.25, "highest_filled_orbital": {"eV": 0.42, "percent_on_the_guest": 48}, "lowest_empty_orbital": {"eV": 1.53, "percent_on_the_guest": 3}}}}}, "structure": {"host": {"relaxed_in": "r²SCAN", "relaxed_by": "our DFT code", "origin_choice": 2, "cell": {"a": 5.444}, "sites": [["Si", "8a", 0.125, 0.125, 0.125]], "starting_structure": "a measured one from the Crystallography Open Database"}, "defect_in_r²SCAN": {"supercell_vectors_Å": [[8.167, -8.167, 0.0], [8.167, 0.0, 8.167], [0.0, -8.167, 8.167]], "the_16_nearest_atoms_from_the_guest_by_charge_Å": {"+1": [["Si", -0.92, -0.93, -2.07], ["Si", -0.95, 2.07, 0.9], ["Si", 2.07, -0.96, 0.9], ["Si", 1.55, 1.56, -1.66], ["Si", -2.26, 0.49, 2.19], ["Si", 0.49, -2.26, 2.19], ["Si", -2.27, -2.27, -0.57], ["Si", -0.87, -0.87, 3.54], ["Si", -3.6, -0.89, 0.81], ["Si", -0.89, -3.61, 0.81], ["Si", 3.26, 0.5, 2.26], ["Si", 0.51, 3.26, 2.27], ["Si", -2.32, 3.24, -0.57], ["Si", 3.24, -2.32, -0.57], ["Si", -2.3, 0.49, -3.29], ["Si", 0.5, -2.3, -3.29]], "0": [["Si", 1.5, -1.46, 1.3], ["Si", -1.43, 1.55, 1.29], ["Si", -1.36, -1.34, -1.62], ["Si", 1.39, 1.38, -1.58], ["Si", -2.69, 0.03, 2.58], ["Si", 0.03, -2.74, 2.61], ["Si", 2.76, 0.04, 2.59], ["Si", -2.68, -2.69, -0.18], ["Si", 0.04, 2.8, 2.6], ["Si", 2.77, -2.71, -0.2], ["Si", 2.74, 2.75, -0.18], ["Si", -2.72, 2.79, -0.2], ["Si", 0.05, -2.69, -2.9], ["Si", -2.71, 0.05, -2.91], ["Si", 0.02, 2.74, -2.88], ["Si", 2.76, 0.03, -2.9]], "-1": [["Si", -1.43, 1.45, 1.36], ["Si", 1.45, -1.44, 1.36], ["Si", -1.39, -1.39, -1.51], ["Si", 1.4, 1.4, -1.5], ["Si", -2.73, 0.01, 2.66], ["Si", 2.74, 0.02, 2.66], ["Si", 0.0, -2.73, 2.66], ["Si", 0.02, 2.75, 2.66], ["Si", -2.72, -2.72, -0.12], ["Si", 2.74, -2.72, -0.1], ["Si", -2.72, 2.74, -0.1], ["Si", 2.74, 2.74, -0.12], ["Si", 0.01, -2.72, -2.81], ["Si", -2.72, 0.01, -2.81], ["Si", 0.01, 2.73, -2.81], ["Si", 2.73, 0.02, -2.81]]}}}, "notes": {"on all the methods": ["Charges from +1 to −1 were calculated, in a supercell of 54 atoms whose images lie 11.5 Å apart. There, at one mean-value k-point, away from Γ, VASP relaxed 45 defect structures with PBEsol, and then, with r²SCAN, the best at each charge that the defect held. A relaxation stops, often at its first step in the second functional, once it is predicted to gain under 4 meV more in the first or 8 meV in the second (16 after its first step), and that gain is counted. One that runs out of steps may have up to 50 meV left. The size correction (after Kumagai and Oba) uses a static permittivity of 11.7. Of the structures in PBEsol, 28 began from random distortions, at charges of +1, 0 and −1. Where PBEsol left other forms near the best there, the lowest few were relaxed in r²SCAN too. Last, four in PBEsol began from the best structure of a nearby charge. That stage found no clearly lower state that is counted. Since the first supercell's size can decide between close structures, two more of them, at a charge of 0, were relaxed in r²SCAN in a larger one too. No clearly lower state came of that.", "Only the nearest neighbours are listed, so longer bonds may be left out.", "Every value leaves out spin–orbit coupling, which in r²SCAN narrows the host's gap by 0.02 eV (2%). It is strong in the 5d shell of Ta, so any level or spin that involves that shell is less sure.", "The host was relaxed with its symmetry kept. On a coarser k-mesh that both codes took, VASP's gap with the supercell's PAW files differs from our DFT code's in HSE06 by +0.010 eV (+0.9%), and in DD-RSH-CAM by +0.034 eV (+3.1%).", "DD-RSH-CAM's share of exact exchange comes from the electronic permittivity in r²SCAN, and wasn't made self-consistent. Fitted to the screening in the random-phase approximation on r²SCAN's bands, its inverse range is 1.23 Å⁻¹.", "The search can still miss a lower structure. In 91 settled defects of a random sample, twelve further random starting structures at each charge that they held lowered the least energy at some Fermi level by over 0.1 eV in 11, in r²SCAN's first supercell. The median of those falls was 0.4 eV (17% of the gap), and the largest 1.9 eV. Counting unstable charges too, 27 of 424 states fell by over 0.1 eV. This record's values include no such further random structures.", "To scale any error here, 0.1 eV is 8.8% of this crystal's gap in HSE06. The tests and other runs of ours that the methods' notes cite mostly used earlier builds of the programs."], "on r²SCAN": ["Aligned by the mean electrostatic potential, HSE06's valence-band top lies 0.26 eV below r²SCAN's, and its conduction-band bottom 0.09 eV above r²SCAN's, whose gap is 0.79 eV with the supercell's settings. Unless it is said below, a deep level stays put while those edges move, so its depth changes by that edge's shift.", "With r²SCAN, VASP also relaxed the states that are stable or nearly so in a larger supercell, of 128 atoms whose images lie 15.4 Å apart, and corrected them likewise. That changed their energies by +0.30 eV at +1, +0.11 eV at 0 and −0.02 eV at −1. In that cell they and the perfect crystal were last relaxed with four k-points in place of one, which by itself changed their energies by up to 0.16 eV. The results include those changes, while the structures and the relaxation that follows a capture are the first cell's. Any other charge takes the change of the nearest one that was repeated. Counting from the valence-band top, the first cell alone gave (+1/0) at 0.54 eV; (0/−1) at 0.98 eV. A still larger cell might move (+1/0), (0/−1) and the formation energy by up to as much again, either way.", "At a charge of +1, it has 4 Si at 2.45 to 2.76 Å, where Si had 4 Si at 2.36 Å, and lies 0.8 Å off the site. At a charge of 0, with one unpaired electron and 80% of the atoms' spin on one Ta, it has 4 Si at 2.47 to 2.52 Å, where Si had 4 Si at 2.36 Å. At a charge of −1, with two unpaired electrons and 79% of the atoms' spin on one Ta, it has 4 Si at 2.45 to 2.48 Å, where Si had 4 Si at 2.36 Å.", "At a charge of +1 the defect can capture an electron from the conduction-band bottom, which frees 0.79 eV. The atoms then move, by 9.4 amu^½ Å in mass-weighted distance, and give 0.39 eV to phonons, so the emission peaks at 0.40 eV. The two states' parabolas cross 0.10 eV up, which is the classical barrier to capture without light. Any error in HSE06's gap passes into these energies. With the atoms held, the captured electron's level lies near its band as the supercell's own run has that, which needn't be at the edge from which these energies count. So it may be mixed with that band's states, which would weaken the forces, and the phonons' energy, the Huang–Rhys factor and any emission's width aren't settled. This isn't the light of a transition within Ta's own d or f shells, which wasn't calculated. In our tests of an earlier version of this method in GaN, emission peaks were 0.15 to 0.9 eV too low, or 4 to 26% of its gap. This capture's relaxation rests on one k-point in the first supercell, and has no usable check on more. ", "Where Ta has a partly filled d or f shell, its levels are less sure, since r²SCAN misplaces such a shell.", "The chemical potentials rest on energies at 0 K in r²SCAN, by our DFT code, of the elements, the host and any competing phases, each relaxed within its symmetry and searched for lower magnetic states in small cells. Those phases were picked from lists of known and predicted crystals by earlier calculations and learned potentials' estimates, so one may have been missed. Unmeasured cells that seem to be only the host with a little of the guest weren't counted."], "on HSE06": ["Our DFT code then relaxed the perfect cell and three of the defect's structures in HSE06, on the same lattice. The perfect cell's atoms hardly moved. The valence-band top is the perfect cell's highest level, moved by HSE06's step from its k-point to the true top, and the gap of 1.1 eV is HSE06's by our DFT code.", "At each structure's end our DFT code searched for a lower electronic state, with the net spin free. The atoms were held in that search, so it can miss a state that is lower only once they have moved. For the states that count it found none more than 0.03 eV lower.", "With r²SCAN, VASP also relaxed the states that are stable or nearly so in a larger supercell, of 128 atoms whose images lie 15.4 Å apart, and corrected them likewise. That changed their energies by +0.30 eV at +1, +0.11 eV at 0 and −0.02 eV at −1. In that cell they and the perfect crystal were last relaxed with four k-points in place of one, which by itself changed their energies by up to 0.16 eV. HSE06 wasn't run in that cell, and its energies at those charges are given the same changes. A still larger cell might move a level by up to as much again, either way. Any other charge takes the change of the nearest one that was repeated.", "As the Fermi level rises through the gap, the defect's charge goes from +1 to 0, then −1. (+1/0) lies 0.30 eV above the valence-band top and 0.84 eV below the conduction-band bottom. (0/−1) lies 0.83 eV above the valence-band top and 0.32 eV below the conduction-band bottom.", "Counting from the valence-band top, the study from r²SCAN's energies, in the same gap, has (+1/0) at 0.36 eV; (0/−1) at 0.85 eV.", "At a charge of +1, it has 4 Si at 2.46 to 2.74 Å, where Si had 4 Si at 2.36 Å, and lies 0.8 Å off the site. At a charge of 0, with one unpaired electron and 70% of the atoms' spin on one Ta, it has 4 Si at 2.48 to 2.53 Å, where Si had 4 Si at 2.36 Å. At a charge of −1, with two unpaired electrons and 63% of the atoms' spin on one Ta, it has 4 Si at 2.46 to 2.50 Å, where Si had 4 Si at 2.36 Å.", "The defect's own relaxation in HSE06 gained 0.01 eV at +1, 0.00 eV at 0 and 0.01 eV at −1.", "At a charge of −1 the defect can capture a hole from the valence-band top, which frees 0.83 eV. The atoms then move, by 1.8 amu^½ Å in mass-weighted distance, and give 0.09 eV to phonons, so the emission peaks at 0.74 eV. By the forces that set off that motion, the phonons' mean energy is 37 meV, and so the Huang–Rhys factor is 2.3. That makes the band 0.13 eV wide at half its height in the cold, and 0.17 eV at 300 K. The two states' parabolas cross 1.6 eV up, which is the classical barrier to capture without light. Any error in HSE06's gap passes into these energies. Stiff modes rule the phonons' mean energy, so the Huang–Rhys factor is a lower bound. This isn't the light of a transition within Ta's own d or f shells, which wasn't calculated. This hybrid's light, as it's calculated here, wasn't checked against measurement.", "Where Ta has a partly filled d or f shell, its levels are less sure, since its starting structures and spins come from semilocal functionals, and a hybrid too can misplace such a shell."], "on DD-RSH-CAM": ["Our DFT code then relaxed the perfect cell and three of the defect's structures in DD-RSH-CAM, on the same lattice. The perfect cell's atoms hardly moved. The valence-band top is the perfect cell's highest level, moved by DD-RSH-CAM's step from its k-point to the true top, and the gap of 1.1 eV is DD-RSH-CAM's by our DFT code. DD-RSH-CAM's share of exact exchange falls from 100% at short range to 8% at long range, which is the inverse of the crystal's electronic permittivity, and is half way between at 0.4 Å.", "At each structure's end our DFT code searched for a lower electronic state, with the net spin free. The atoms were held in that search, so it can miss a state that is lower only once they have moved. For the states that count it found none more than 0.03 eV lower.", "With r²SCAN, VASP also relaxed the states that are stable or nearly so in a larger supercell, of 128 atoms whose images lie 15.4 Å apart, and corrected them likewise. That changed their energies by +0.30 eV at +1, +0.11 eV at 0 and −0.02 eV at −1. In that cell they and the perfect crystal were last relaxed with four k-points in place of one, which by itself changed their energies by up to 0.16 eV. DD-RSH-CAM wasn't run in that cell, and its energies at those charges are given the same changes. A still larger cell might move a level by up to as much again, either way. Any other charge takes the change of the nearest one that was repeated.", "As the Fermi level rises through the gap, the defect's charge goes from +1 to 0, then −1. (+1/0) lies 0.35 eV above the valence-band top and 0.74 eV below the conduction-band bottom. (0/−1) lies 0.78 eV above the valence-band top and 0.30 eV below the conduction-band bottom.", "Counting from the valence-band top, the study from r²SCAN's energies, in HSE06's gap of 1.1 eV, has (+1/0) at 0.36 eV; (0/−1) at 0.85 eV. That puts (+1/0) 0.79 eV and (0/−1) 0.29 eV below HSE06's conduction-band bottom.", "At a charge of +1, it has 4 Si at 2.46 to 2.74 Å, where Si had 4 Si at 2.36 Å, and lies 0.8 Å off the site. At a charge of 0, with one unpaired electron and 70% of the atoms' spin on one Ta, it has 4 Si at 2.47 to 2.53 Å, where Si had 4 Si at 2.36 Å. At a charge of −1, with two unpaired electrons and 63% of the atoms' spin on one Ta, it has 4 Si at 2.46 to 2.50 Å, where Si had 4 Si at 2.36 Å.", "The defect's own relaxation in DD-RSH-CAM gained 0.01 eV at +1, 0.01 eV at 0 and 0.01 eV at −1.", "At a charge of +1 the defect can capture an electron from the conduction-band bottom, which frees 0.74 eV. The atoms then move, by 9.3 amu^½ Å in mass-weighted distance, and give 0.28 eV to phonons, so the emission peaks at 0.47 eV. By the forces that set off that motion, the phonons' mean energy is 18 meV. That makes the band 0.17 eV wide at half its height in the cold, and 0.29 eV at 300 K. The two states' parabolas cross 0.20 eV up, which is the classical barrier to capture without light. Any error in DD-RSH-CAM's gap passes into these energies. Stiff modes rule the phonons' mean energy, and far softer ones the atoms' motion, so that Huang–Rhys factor can't be trusted. This isn't the light of a transition within Ta's own d or f shells, which wasn't calculated. This hybrid's light, as it's calculated here, wasn't checked against measurement. This capture's relaxation rests on one k-point in the first supercell, and has no usable check on more. ", "Where Ta has a partly filled d or f shell, its levels are less sure, since its starting structures and spins come from semilocal functionals, and a hybrid too can misplace such a shell."]}, "run_times": ["HSE06 single point, with a search for lower states, in our DFT code, 2 runs (54 atoms): 11 to 16 s each on one H100.", "HSE06 relaxation, with a search for lower states, in our DFT code (54 atoms): 17 s on one H200.", "HSE06 band edges of the host in our DFT code (2 atoms): 4 s on 16 vCPUs (AMD EPYC).", "HSE06 relaxation, with a search for lower states, in our DFT code, 3 runs (54 atoms): 254 to 441 s each on 8 vCPUs (Intel Xeon).", "DD-RSH-CAM single point, with a search for lower states, in our DFT code (54 atoms): 16 s on one H100.", "DD-RSH-CAM relaxation, with a search for lower states, in our DFT code (54 atoms): 11 s on one H100.", "DD-RSH-CAM band edges of the host in our DFT code (2 atoms): 5 s on 16 vCPUs (AMD EPYC).", "DD-RSH-CAM relaxation, with a search for lower states, in our DFT code, 3 runs (54 atoms): 318 to 614 s each on 8 vCPUs (AMD EPYC, Intel Xeon).", "DD-RSH-CAM single point, with a search for lower states, in our DFT code (54 atoms): 24 s on one H200.", "HSE06 single point of a reference in our DFT code, 2 runs (1 to 2 atoms): 7 to 13 s each on 8 vCPUs (AMD EPYC).", "r²SCAN single point, with a search for lower states, in our DFT code, 4 runs (54 atoms): 35 to 75 s each on 8 vCPUs (AMD EPYC).", "r²SCAN single point of a reference in our DFT code, 2 runs (1 to 2 atoms): 2 to 4 s each on 8 vCPUs (AMD EPYC).", "G₀W₀ of the host in our DFT code (2 atoms): 5 s on 32 vCPUs (AMD EPYC).", "G₀W₀ of a doped supercell in our DFT code (54 atoms): 43 s on 16 vCPUs (AMD EPYC)."]}